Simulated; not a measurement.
{"formula": "Ta2VF12", "space_group": "P-1", "property": "magnetic ground state among collinear orders", "method": {"name": "r²SCAN+U+rVV10 (U = 1 eV on V)", "program": "dft", "known_error": "On oxides and halides with a U in our tests, it told rightly whether a magnet has a net moment or is an antiferromagnet in 158 of 184, missed measured ordered moments by 0.3 μB on average, and gave an order to 10 of 11 that really have none. Its competing phases and elements may have used one too. Put on one zero, their energies agreed within 0.13 meV per atom in nine of ten, but about one magnetic run in fifty ended in another state."}, "notes": ["The moments are spins alone, and a site's is that within a sphere whose radius is about 0.4 of its atom's shortest bond.", "The values with spin–orbit coupling rest on a further run, with no atom moved and the spins started along c. All the others leave it out.", "In our tests on five chlorides and bromides, the gap in r²SCAN with a U was up to 1.5 eV too narrow. We have tested no fluoride, whose gap may be several eV too narrow.", "With spin–orbit coupling a gap in r²SCAN+U+rVV10 is usually too narrow, so it needn't be nearer the real one than the gap without."], "caution": "Some of these results are doubtful; see the notes after them.", "values": {"magnetic_order": "ferromagnetic", "kind_of_order_is_decided_in_this_method": false, "net_moment_μB_per_formula_unit": 3.0, "magnetisation_T": 0.17, "site_moments_μB": {"V": 2.25}, "with_spin_orbit": {"sizes_of_spin_moments_μB": {"V": 2.25}, "net_spin_moment_μB_per_formula_unit": 3.0}, "without_it_on_the_same_k_points": {"sizes_of_spin_moments_μB": {"V": 2.25}, "net_spin_moment_μB_per_formula_unit": 3.0}, "list_of_orders": [{"order": "spins opposed in none of the V–V pairs at 4.99 Å, all at 5.42 Å and none at 8.70 Å", "energy_meV_per_magnetic_atom": -0.1}, {"order": "spins opposed in none of the V–V pairs at 4.99 Å, all at 5.42 Å and all at 8.70 Å", "energy_meV_per_magnetic_atom": -0.1}, {"order": "parallel spins", "energy_meV_per_magnetic_atom": 0}, {"order": "spins opposed in none of the V–V pairs at 4.99 Å, none at 5.42 Å and all at 8.70 Å", "energy_meV_per_magnetic_atom": 0.0}, {"order": "spins opposed in all of the V–V pairs at 4.99 Å, all at 5.42 Å and none at 8.70 Å", "energy_meV_per_magnetic_atom": 0.1}]}, "structure": {"cell": {"a": 4.986, "b": 5.422, "c": 8.702, "alpha": 74.42, "beta": 90.01, "gamma": 63.45}, "sites": [["Ta", "2i", 0.2603, 0.517, 0.7269], ["V", "1a", 0, 0, 0], ["F", "2i", 0.0293, 0.2628, 0.4528], ["F", "2i", 0.0066, 0.7367, 0.8653], ["F", "2i", 0.0675, 0.2681, 0.8019], ["F", "2i", 0.4597, 0.7391, 0.0691], ["F", "2i", 0.4499, 0.7475, 0.7087], ["F", "2i", 0.5358, 0.2652, 0.6283]], "relaxed_in": "r²SCAN+U+rVV10 (U = 1 eV on V)", "starting_structure": "a guess, made by putting other elements into another crystal's structure, and relaxing or resizing it with learned potentials"}, "ground_state": {"method": "r²SCAN+U+rVV10", "program": "dft", "energy_above_hull_meV_per_atom": 0}, "notes_on_the_results": {"notes": ["By their coarse meshes of k-points, the list's energies can be several meV off.", "The lowest orders that were compared lie within 1 meV per magnetic atom of each other, so in this method the crystal would order only below about 10 K, if at all, unless other pairs of spins couple more strongly.", "The crystal's relaxation moved far from the starting structure.", "The magnetic order is undecided, since the lowest states are too close to rank with confidence. One of them has opposed spins and no net moment, and the values are for another.", "No state is clearly lower than this one, of those found from 13 collinear starts. The list's distances and energies, per V, are from rougher runs with fewer k-points, on the structure relaxed from parallel spins. With the full k-points, and relaxed only where that promised a gain, the best other state lies 0.1 meV per V lower. That is so slight that parallel spins are shown by convention. The gap depends on the order: in r²SCAN+U+rVV10 and on the same k-points, another state, with opposed spins and no net moment, has a gap that is 0.06 eV wider. The list leaves out further states, from +0.1 up."]}}